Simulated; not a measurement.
{"subject": "Segregation of Ta to the coherent interface of Rh(111) with Ru(0001)", "series": ["Guests at the coherent interface of Rh(111) with Ru(0001), in which the guest changes", "Ta at the interfaces of Rh (fcc), in which the other material or the faces that meet changes"], "method": "Plane-wave PAW r²SCAN, at a cutoff of 450 eV, with no spin–orbit coupling, zero-point energy or entropy. The periodic cell has 132 sites and one guest for every 0.75 nm² of the interface, 9.3 Å from its images. Its size is fixed, and its second interface, whose atoms are held, is 15.4 Å away across the Rh. The learned potential PET-MAD proposed forms at the interface from 16 starts. r²SCAN relaxed 2 of those forms, mostly the likeliest to be lowest. The perfect crystal, in a cell of 108 sites, was searched likewise. The starts had the guest both on sites and in holes, and an atom that it replaces goes to the perfect crystal. A guest beside a vacancy wasn't tried, and a large one may lie lower there. Nor was it tried on the sites of the Ru or inside that, where it may lie lower. Relaxations ran to 0.015 eV/Å, looser than the program's default, on 6 k-points with a Gaussian smearing of 0.25 eV. Each energy is a single point on 33 k-points, at a smearing of 0.15 eV, with a search for lower electronic states, extrapolated to no smearing. In those the program solves a few k-points and interpolates to the rest, which isn't its default, and the search's trials take a coarser mesh. The other cells' meshes are about as dense. The other methods are such single points on r²SCAN's lowest structures, scaled to their own volume of Rh: PBEsol (360 eV, lengths × 0.9943) and RPBE (360 eV, lengths × 1.0142). Neighbours are an element's atoms up to 1.25 times as far as its nearest. A segregation energy is a form's energy less that of the guest's lowest form in the perfect crystal, so a negative one means that the interface binds it. Whether the guest would dissolve or precipitate isn't tested.", "known_errors": "In our tests on 6 cases at interfaces, twice the area moved the lowest segregation energy by 0.04 eV on average (8% of the mean size, and at most 0.11 eV), and the change in the work of separation by 0.07 eV on average (8% of the mean size, and at most 0.18 eV). Harder searches on other potentials found a form over 0.05 eV lower, in the bulk or at the interface, in none of 20 random cases, and on the faces in 4 of 20. None of those tests had a compound wire or SiO2. ", "lab_check": "Too few measurements could be compared to pass or fail our segregation energies at interfaces. Against the only one, a loosely measured enthalpy at Al's interface with Al₂O₃, r²SCAN bound the guest too weakly, by 57% of the measured size.", "clean_interface": {"method": "r²SCAN", "surface_cells_of_wire_and_partner": [1, 1], "angle_between_their_shortest_lattice_vectors_deg": 0.0, "wire_strain_percent": 0, "partner_principal_strains_percent": [-0.6, -0.6], "wire_thickness_A": 15.4, "partner_thickness_A": 8.5, "wire_atoms_in_a_full_layer": 12, "wire_atoms_added_at_the_interface": 0, "wires_outer_layers": [{"atoms": 12, "spacing_from_the_partners_first_layer_A": 2.16}], "pairs_across_the_interface": {"Rh-Ru": {"shortest_A": 2.66, "within_3.46_A": {"pairs_per_nm2": 48.0, "mean_A": 2.66}}}, "work_of_separation_J_m2": 5.1, "work_of_parting_one_layer_within_the_wire_J_m2": 4.34, "found_by": "learned potentials' searches over translations and the number of the wire's atoms, with the lowest forms relaxed in r²SCAN. The orientation and termination were chosen, and the interface was kept sharp."}, "in_the_perfect_crystal": [{"form": "in place of Rh", "r²SCAN": {"site_without_the_guest": {"neighbours": "12 Rh at a mean 2.69 Å", "Voronoi_volume_A3": 13.7}, "guest_to_neighbours_A": {"Rh": [2.69, 2.69, 2.69, 2.69, 2.69, 2.69, 2.69, 2.69, 2.69, 2.69, 2.69, 2.69]}, "guest_Voronoi_volume_A3": 13.7, "largest_move_of_the_host_A": 0.03, "guest_Bader_charge_e": 1.62}}], "at_the_interface": [{"form": "in place of Rh, 3.3 Å from the plane", "such_places_per_nm2": 15.99, "r²SCAN": {"site_without_the_guest": {"neighbours": "12 Rh at a mean 2.70 Å", "Voronoi_volume_A3": 13.8}, "guest_to_neighbours_A": {"Rh": [2.68, 2.68, 2.68, 2.68, 2.68, 2.68, 2.68, 2.68, 2.68, 2.73, 2.74, 2.74]}, "guest_Voronoi_volume_A3": 13.8, "largest_move_of_the_host_A": 0.04, "guest_Bader_charge_e": 1.6, "segregation_energy_eV": 0.18}}, {"form": "in place of Rh, 1.1 Å from the plane", "such_places_per_nm2": 15.99, "r²SCAN": {"site_without_the_guest": {"neighbours": "3 Ru at a mean 2.66 Å and 9 Rh at a mean 2.70 Å", "Voronoi_volume_A3": 13.7}, "guest_to_neighbours_A": {"Rh": [2.67, 2.67, 2.67, 2.68, 2.68, 2.68, 2.68, 2.68, 2.68], "Ru": [2.74, 2.74, 2.74]}, "guest_Voronoi_volume_A3": 13.8, "largest_move_of_the_host_A": 0.04, "guest_Bader_charge_e": 1.55, "segregation_energy_eV": 0.5}}], "lowest_form": {"segregation_energy_eV": {"r²SCAN": 0.18, "PBEsol": 0.15, "RPBE": 0.14}, "agreement": "The methods agree on the sign. In r²SCAN, PBEsol and RPBE the guest prefers the bulk. They span 0.04 eV, or 22% of the largest."}, "cohesion": {"method": "The cell is parted between its two materials by 13 Å of vacuum, with a dipole correction, and relaxed. The change in the work of separation is the guest's energy on the faces less that in its lowest form at the interface (Rice and Wang's measure), so a positive one strengthens it and a negative one embrittles it. This is ideal brittle parting, with no plasticity, and it matters only as far as the guest gathers there. r²SCAN relaxed 2 of the potential's forms on the faces. The two materials stay joined at the cell's second interface.", "lab_check": "This sort missed its lab check, of the sign of a guest's effect on adhesion. With the guest in the lowest form that counted on either face, r²SCAN (in some cases r²SCAN+rVV10) had the right sign in 12 of 13 cases where it lowers a measured adhesion, and in 6 of 11 where it raises one (3 of 11 before we found values on oxides' faces unsound, and stopped counting them). With the guest kept on the wire's face those were 9 of 13 and 9 of 11. Most of the measurements are loose, and a bare face can be far more reactive than a real one.", "doubts": ["Some of these results are doubtful; see the notes after them."], "with_the_guest_on_the_face_of_the_wire": {"form": "in place of Rh, 2.0 Å beneath the outermost plane of the face of Rh", "r²SCAN": {"site_without_the_guest": {"neighbours": "12 Rh at a mean 2.68 Å", "Voronoi_volume_A3": 13.5}, "guest_to_neighbours_A": {"Rh": [2.62, 2.62, 2.62, 2.67, 2.67, 2.68, 2.68, 2.68, 2.68, 2.75, 2.75, 2.75]}, "guest_Voronoi_volume_A3": 13.6, "largest_move_of_the_host_A": 0.06, "guest_Bader_charge_e": 1.66, "change_in_work_function_eV": -0.06, "segregation_energy_eV": -0.4}, "change_in_work_of_separation_eV_per_guest": {"r²SCAN": -0.57, "PBEsol": -0.53, "RPBE": -0.51}, "at_this_coverage": {"r²SCAN": {"J_m2": -0.12, "percent_of_the_clean_work": -2.4}}, "agreement": "The methods agree on the sign. In r²SCAN, PBEsol and RPBE it lowers the work of separation of the interface. They span 0.06 eV, or 11% of the largest."}, "with_the_guest_on_the_face_of_the_other_material": {"form": "added, 1.8 Å beyond the outermost plane of the face of Ru", "r²SCAN": {"guest_to_neighbours_A": {"Ru": [2.38, 2.39, 2.39]}, "largest_move_of_the_host_A": 0.13, "guest_Bader_charge_e": 0.86, "change_in_work_function_eV": -1.03, "segregation_energy_eV": 2.74}, "change_in_work_of_separation_eV_per_guest": {"r²SCAN": 2.57, "PBEsol": 2.52, "RPBE": 2.45}, "at_this_coverage": {"r²SCAN": {"J_m2": 0.55, "percent_of_the_clean_work": 10.8}}, "agreement": "The methods agree on the sign. In r²SCAN, PBEsol and RPBE it raises the work of this parting, which isn't the easiest. They span 0.12 eV, or 5% of the largest."}, "notes_on_the_results": {"doubts": ["In r²SCAN, on the faces, the cell without the guest is magnetic, which may be an artefact.", "The clean Rh parts more easily within itself, so this isn't where the joint would break, and its own atoms may also gain by staying on the other face."]}}, "structure": {"about": "The lowest form at the interface, relaxed in r²SCAN, in Å, from the guest outwards. The interface is normal to z.", "cell": [[8.062, 4.654, 0.0], [-8.062, 4.654, 0.0], [1.344, -0.776, 23.932]], "atoms": "Ta 0.00 0.00 0.00; Rh 0.00 -1.55 -2.18; Rh 1.34 0.78 -2.18; Rh -1.34 2.32 0.01; Rh -2.68 0.00 0.01; Rh -1.34 0.78 -2.18; Rh 1.34 2.32 0.01; Rh 2.68 0.00 0.01; Rh -1.34 -2.32 0.01; Rh 1.34 -2.32 0.01; Rh 0.00 1.55 2.25; Rh 1.35 -0.78 2.25; Rh -1.35 -0.78 2.25; Rh 2.69 -1.55 -2.18; Rh -2.69 -1.55 -2.18; Rh 0.00 3.11 -2.18; Rh 2.69 1.55 2.24; Rh -2.69 1.55 2.24; Rh 0.00 -3.10 2.24; Rh 1.34 -0.77 -4.38; Rh -1.34 -0.77 -4.38; Rh 0.00 1.55 -4.38; Rh -1.34 -3.88 -2.18; Rh 4.03 0.78 -2.18; Rh -4.03 0.78 -2.18; Rh -2.69 3.10 -2.18; Rh -4.03 2.33 0.01; Rh 4.03 2.33 0.01; Rh 0.00 -4.65 0.01; Rh 4.03 -0.78 2.25; Rh 2.69 -3.10 2.25; Rh -4.03 -0.78 2.25; Ru 0.00 -1.55 4.42; Ru -1.34 0.78 4.42; Ru 1.35 0.78 4.42; Rh -5.37 0.00 0.02; Rh 5.38 0.00 0.01; Rh 0.00 -3.12 -4.40; Rh -2.70 1.56 -4.40; Rh 2.70 1.56 -4.40; Ru -2.69 -1.55 4.43; Ru 2.69 -1.55 4.43; Ru 0.00 3.11 4.43; Rh 1.34 3.87 -4.37; Rh -1.35 3.87 -4.37; Rh 4.03 -0.77 -4.37; Rh -4.03 -0.77 -4.37; Rh -2.68 -3.10 -4.37; Rh -5.37 -1.55 -2.18; Ru -1.34 -3.87 4.41; Ru 1.35 -3.87 4.41; Ru -4.03 0.78 4.41; Rh 5.37 1.55 2.25; Ru 4.03 0.78 4.41; Rh 0.00 0.00 -6.57; Ru -1.34 -0.77 6.53; Ru 1.34 -0.77 6.53; Ru 0.00 1.55 6.53; Rh -1.34 2.33 -6.57; Rh 2.69 0.00 -6.57; Rh 1.34 2.33 -6.57; Rh -2.69 0.00 -6.57; Rh 1.34 -2.33 -6.57; Rh -1.34 -2.33 -6.57; Rh -5.38 1.55 -4.38; Rh -6.72 0.77 -2.18; Ru -5.38 -1.55 4.41; Rh 6.72 -0.77 2.25; Ru 5.38 -1.55 4.41; Rh -6.72 -0.77 2.25; Ru 0.00 -3.10 6.53; Ru -2.69 1.55 6.53; Ru 2.69 1.55 6.53; Ru -4.03 -0.77 6.53; Ru 4.03 -0.78 6.53; Ru 2.69 -3.10 6.53; Rh 0.00 4.65 -6.57; Rh -4.03 -2.33 -6.57; Rh -4.03 2.33 -6.57; Rh 5.37 0.00 -6.57; Rh -5.37 0.00 -6.57; Ru 5.37 1.55 6.53; Ru 0.00 -1.55 8.66; Ru -1.34 0.78 8.67; Ru 1.35 0.78 8.67; Rh 0.00 -1.55 -8.76; Rh 1.34 0.78 -8.76; Rh -1.34 0.78 -8.76; Ru -2.69 -1.55 8.67; Ru 2.69 -1.55 8.67; Ru 0.00 3.11 8.67; Rh 0.00 3.11 -8.76; Rh 2.69 -1.55 -8.76; Rh -2.69 -1.55 -8.76; Ru -6.72 -0.77 6.53; Ru 6.72 -0.77 6.53; Ru -1.34 -3.88 8.67; Ru 1.35 -3.88 8.66; Ru -4.03 0.78 8.67; Ru 4.03 0.78 8.66; Rh -1.34 -3.88 -8.76; Rh -4.03 0.78 -8.76; Rh 4.03 0.78 -8.76; Rh -2.69 3.10 -8.76; Ru -5.37 -1.55 8.66; Ru 5.38 -1.55 8.66; Rh -5.37 -1.55 -8.76; Ru -1.34 -0.78 10.78; Ru 0.00 1.55 10.78; Ru 1.34 -0.78 10.78; Rh -6.72 0.78 -8.76; Rh -1.34 -0.78 -10.99; Rh 0.00 1.55 -10.99; Rh 1.34 -0.78 -10.99; Ru -2.69 1.55 10.78; Ru 0.00 -3.10 10.78; Ru 2.69 1.55 10.78; Rh -2.69 1.55 -10.99; Rh 0.00 -3.10 -10.99; Rh 2.69 1.55 -10.99; Ru -4.03 -0.78 10.78; Ru -2.69 -3.10 10.78; Ru 2.69 -3.10 10.78; Ru 4.03 -0.78 10.78; Rh -1.34 3.88 -10.99; Rh -4.03 -0.78 -10.99; Rh 1.34 3.88 -10.99; Rh -2.69 -3.10 -10.99; Rh 4.03 -0.78 -10.99; Rh -5.37 1.55 -10.99; Ru -6.72 -0.78 10.78; Ru 6.72 -0.78 10.78"}, "run_times": ["relaxations with the learned potential PET-MAD, which propose the guest's sites, 3 runs (108 to 132 atoms): 85 to 270 s each on 16 vCPUs (AMD EPYC, Intel Xeon).", "r²SCAN relaxation, 8 runs (108 to 132 atoms): 100 to 541 s each on 8 vCPUs (AMD EPYC).", "r²SCAN single point, with a search for lower electronic states, in the DFT code, 2 runs (108 to 132 atoms): 33 to 122 s each on one H200.", "r²SCAN single point, with a search for lower electronic states, in the DFT code, 3 runs (108 to 133 atoms): 37 to 142 s each on one H100.", "PBEsol stresses of the perfect crystal, for its lattice, in the DFT code (1 atoms): 6 s on 16 vCPUs (AMD EPYC).", "PBEsol single point, with a search for lower electronic states, in the DFT code, 2 runs (108 atoms): 144 to 240 s each on 8 vCPUs (AMD EPYC).", "RPBE stresses of the perfect crystal, for its lattice, in the DFT code (1 atoms): 5 s on 16 vCPUs (AMD EPYC).", "RPBE single point, with a search for lower electronic states, in the DFT code, 2 runs (108 atoms): 247 to 378 s each on 8 vCPUs (AMD EPYC).", "r²SCAN single point, with a search for lower electronic states, in the DFT code, 3 runs (132 atoms): 1,331 to 1,418 s each on 16 vCPUs (AMD EPYC 9755, Intel Xeon).", "PBEsol single point, with a search for lower electronic states, in the DFT code, 2 runs (132 atoms): 291 to 503 s each on 16 vCPUs (AMD EPYC, AMD EPYC 9R45).", "RPBE single point, with a search for lower electronic states, in the DFT code, 2 runs (132 atoms): 555 to 568 s each on 16 vCPUs (AMD EPYC, Intel Xeon 6975P-C).", "r²SCAN relaxation (132 atoms): 20 s on one H200.", "r²SCAN relaxation, 2 runs (132 to 133 atoms): 274 to 1,293 s each on 16 vCPUs (AMD EPYC, Intel Xeon).", "r²SCAN relaxation (132 atoms): 22 s on one H100.", "PBEsol single point, with a search for lower electronic states, in the DFT code, 2 runs (132 to 133 atoms): 42 s each on one H100.", "PBEsol single point, with a search for lower electronic states, in the DFT code (132 atoms): 1,099 s on 32 vCPUs (AMD EPYC 9755).", "RPBE single point, with a search for lower electronic states, in the DFT code, 2 runs (132 to 133 atoms): 42 to 45 s each on one H100.", "RPBE single point, with a search for lower electronic states, in the DFT code (132 atoms): 885 s on 32 vCPUs (Intel Xeon)."]}